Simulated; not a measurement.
{"formula": "SrHfRh2", "space_group": "P4/mmm", "property": "Bader charges", "method": {"name": "r²SCAN, with Bader's analysis of the density", "program": "our DFT code", "known_error": "In our tests on over 100 crystals, our DFT code's and VASP's mean charges of an element differed by 0.01 e in the median, and by about 0.3 e at most, in perchlorates, where our DFT code's match a calculation with all the electrons."}, "notes": ["A Bader charge is not an oxidation state: in a salt it's usually smaller, and in an alloy it also counts how the atoms share the space.", "Our own script averages the atoms' charges, and gives any maximum of the density on a bond between two like atoms of a non-metal or metalloid to those atoms.", "Electrons between the atoms, as in an electride, count as an atom's unless the density has a maximum there.", "The values leave out spin–orbit coupling."], "values": {"mean_charges_e": {"Sr": 1.21, "Hf": 1.68, "Rh": -1.45}, "mean_basin_volumes_Å3": {"Sr": 17.8, "Hf": 13.1, "Rh": 24.4}}, "structure": {"cell": {"a": 3.282, "c": 7.41}, "sites": [["Sr", "1a", 0, 0, 0], ["Hf", "1b", 0, 0, 0.5], ["Rh", "2h", 0.5, 0.5, 0.3]], "relaxed_in": "r²SCAN", "starting_structure": "a calculated one from the Alexandria database"}, "ground_state": {"method": "r²SCAN", "program": "our DFT code", "energy_above_hull_meV_per_atom": 56, "magnetic_order": "none"}, "run_times": {"this_property": ["Our DFT code, r²SCAN single point with Bader charges (4 atoms, 2,700 k-points): 23 s on 4 vCPUs (AMD EPYC)."]}}